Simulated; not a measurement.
{"formula": "AgF", "space_group": "Fm-3m", "property": "a calculation that gave no result", "of": "the paramagnet's gap, local moments and mass enhancement, from its d electrons' repulsion", "method": {"name": "DFT+DMFT, starting from the crystal as relaxed in r²SCAN", "program": "Quantum ESPRESSO 7.5", "settings": {"double_counting": "following", "kelvin": 600, "anion_u": true}, "in_general": "Dynamical mean-field theory solves open d shells' density–density repulsion by quantum Monte Carlo, without magnetic order, spin–orbit coupling or correlations between atoms. It starts from DFT, with a fixed U lowering anions' p levels. U is from linear response (±0.5 eV), and J 70% of the atom's. Gaps are mostly within 1 eV of measurement (Fe₂O₃'s is nearly doubled), γ within about threefold. Some Mott insulators stay metallic. Its bands are r²SCAN's, or PBEsol's if that loop fails, lets a d count run away or loses a high spin. In our tests its gaps on r²SCAN's and PBEsol's bands differed by up to about 0.8 eV, either way. On r²SCAN's its γ was lower in 9 of 10 metals, typically by 15%, and so further below measurement in 8. On r²SCAN's bands over a third of the high-spin oxides of Mn, Fe and Co didn't settle, and so got no values. On PBEsol's, the fluoride MnF₂'s gap is 2 to 4 eV too narrow. Quantum ESPRESSO gives the bands and U. TRIQS gives the orbitals and lattice sums, and w2dynamics the Monte Carlo, which TRIQS repeats. Our own scripts run the loop, fit the self-energy, and derive gaps, masses and γ."}, "notes": ["Its times may leave out other runs that it had begun."], "structure": {"cell": {"a": 4.921}, "sites": [["Ag", "4a", 0, 0, 0], ["F", "4b", 0.5, 0.5, 0.5]], "relaxed_in": "r²SCAN", "starting_structure": "a measured one from the Crystallography Open Database"}, "notes_on_the_results": {"notes": ["In PBEsol without spin, the d shell of Ag has under 0.15 states in the nearest 1.5 eV of the filled bands or of the empty ones. That is this method's cut-off, so it finds no open shell to correlate."]}, "run_times": {"this_calculation": ["Quantum ESPRESSO, PBEsol ground state with its orbital projections (2 atoms): 5 s on 16 vCPUs (AMD EPYC)."]}}